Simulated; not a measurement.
{"formula": "SrNiIO6", "space_group": "C2", "property": "electric field gradients and quadrupole couplings", "method": {"name": "r²SCAN", "program": "our DFT code", "known_error": "In our tests on 74 crystals, none a known magnet or with a U, 83 quadrupole couplings lay typically 10% from the measured ones, but small ones can be far off, and in four salts with nearly degenerate d orbitals Fe's Mössbauer splittings were mostly 1.6 to 3 times too large."}, "notes": ["The gradients are for atoms at rest. Vzz is the tensor's principal value of largest size. A coupling is the size of eQVzz/h, for the isotope's tabulated quadrupole moment Q (Stone, IAEA, INDC(NDS)-0833, 2021). A site's number counts its element's sites in the structure's order.", "Spin–orbit coupling is left out, which can move the gradients at and beside I. In our tests it moved some heavy elements' by next to nothing, and Bi's in Bi₂Se₃ by over half.", "The gradient at Ni is less sure than the known error says. In our repeats of gradients over 0.3 × 10²¹ V/m² that passed our other checks, our DFT code's and VASP's sizes differed by over a quarter at 17 of 48 sites of Ni and 12 of 44 of Ir, against 4% of all others.", "The gradients are those of the magnetic state, whose order, uneven filling of the orbitals or slight distortion can give a site a gradient or an asymmetry that the structure's symmetry forbids. Where it makes a site's atoms differ, the largest is given. An NQR line leaves out the hyperfine field of that order, which would split it.", "The remaining notes are on the crystal's structure and ground state.", "r²SCAN can choose the wrong magnetic order, or give one to a crystal that really has none."], "caution": "Some of these results are doubtful; see the notes after them.", "values": {"sites": {"Sr": {"Vzz_1e21_V_per_m2": -6.69, "asymmetry": 0.11, "isotope": "87Sr", "quadrupole_coupling_size_MHz": 49.3, "highest_NQR_line_MHz": 8.21}, "Ni": {"Vzz_1e21_V_per_m2": -8.6, "asymmetry": 0.12, "isotope": "61Ni", "quadrupole_coupling_size_MHz": 33.7, "highest_NQR_line_MHz": 16.9}, "I": {"Vzz_1e21_V_per_m2": 3.74, "asymmetry": 0.1, "Vzz_axis": "at 78° to its shortest bond (to O)", "isotope": "127I", "quadrupole_coupling_size_MHz": 62.2, "highest_NQR_line_MHz": 18.6}, "O1": {"Vzz_1e21_V_per_m2": -12.4, "asymmetry": 0.87, "isotope": "17O", "quadrupole_coupling_size_MHz": 7.67, "highest_NQR_line_MHz": 2.07}, "O2": {"Vzz_1e21_V_per_m2": 13.7, "asymmetry": 0.34, "isotope": "17O", "quadrupole_coupling_size_MHz": 8.48, "highest_NQR_line_MHz": 2.49}, "O3": {"Vzz_1e21_V_per_m2": 12.7, "asymmetry": 0.94, "isotope": "17O", "quadrupole_coupling_size_MHz": 7.87, "highest_NQR_line_MHz": 2.1}}}, "structure": {"cell": {"a": 5.161, "b": 8.637, "c": 5.422, "beta": 91.46}, "sites": [["Sr", "2a", 0, 0, 0], ["Ni", "2b", 0, 0.6724, 0.5], ["I", "2b", 0, 0.3371, 0.5], ["O", "4c", 0.1216, 0.5077, 0.6946], ["O", "4c", 0.1726, 0.2009, 0.7109], ["O", "4c", 0.1935, 0.8225, 0.6864]], "relaxed_in": "r²SCAN", "starting_structure": "a calculated one from the Alexandria database"}, "ground_state": {"method": "r²SCAN", "program": "our DFT code", "energy_above_hull_meV_per_atom": 0, "magnetic_order": "ferromagnetic", "kind_of_order_is_decided_in_this_method": false}, "notes_on_the_results": {"notes": ["By Löwdin's projections, I's p orbital along the axis of Vzz holds 0.83 electrons, and the two across it 0.83 each on average. These counts move charge from anions to cations, so they compare only between sites with like neighbours, and to about 0.03 electron. In our tests an imbalance of under 0.2 electron followed the gradient poorly.", "Where the asymmetry is near 1, Vzz's sign and axis say little.", "The remaining notes are on the crystal's structure and ground state.", "The magnetic order is undecided, since the lowest states are too close to rank with confidence.", "The gap depends on the order: in r²SCAN and on the same k-points, another state, with opposed spins and no net moment, has a gap that is 0.06 eV wider.", "Without a U, the gap in r²SCAN of a compound with moments on an open d shell can be several times too narrow."]}, "run_times": {"this_property": ["Our DFT code, r²SCAN single point with electric field gradients (9 atoms, 360 k-points, spin-polarised): 38 s on 16 vCPUs (Intel Xeon).", "Our DFT code, r²SCAN single point (9 atoms, 360 k-points, spin-polarised): 43 s on 16 vCPUs (Intel Xeon).", "Together these used 22 vCPU-minutes."]}}